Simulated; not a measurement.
{"formula": "SrRuO3", "space_group": "I4/mcm", "property": "vacancy", "of": {"defect": "Sr vacancy", "charge": 0}, "method": {"name": "r²SCAN supercell, relaxed in a fixed cell", "program": "dft", "known_error": "In 25 pure metals the vacancy's energy was 0.3 eV from the measured one on average and up to 1.1 eV off; no alloy or metallic compound was checked, and of magnetic compounds only two oxides, whose O vacancies were 0.3 and 0.9 eV too high."}, "notes": ["It is in a ferromagnetic supercell of 60 atoms that repeats every 9.6 Å.", "In the compound the chemical potential of Sr is at most its element's, and wherever it is lower, the vacancy costs less by as much.", "The remaining notes are on the crystal's structure and ground state.", "A real form can lie above another if it is made at high pressure or temperature. DFT can also misrank two forms, as r²SCAN puts rutile above anatase, and hcp Co above bcc.", "Without a U, r²SCAN can turn an insulating oxide or halide with moments into a metal.", "r²SCAN can give a metal moments that are too large, or that the real one lacks, and can choose the wrong order."], "caution": "The crystal's structure or ground state is in some doubt; see the notes after the results.", "values": {"formation_energy_with_its_atom_put_in_its_element_eV": 6.16, "the_same_with_no_atom_moved_eV": 6.81, "element_as": "fcc Sr (space group Fm-3m, ferromagnetic in r²SCAN, unlike the real metal; the moments lower it by about 8 meV per atom)", "change_of_net_moment_muB": 1.9}, "structure": {"cell": {"a": 5.519, "c": 7.965}, "sites": [["Sr", "4b", 0, 0.5, 0.25], ["Ru", "4c", 0, 0, 0], ["O", "4a", 0, 0, 0.25], ["O", "8h", 0.2059, 0.7059, 0]], "relaxed_in": "r²SCAN", "starting_structure": "a calculated one from the Materials Project"}, "ground_state": {"method": "r²SCAN", "program": "dft", "energy_above_hull_meV_per_atom": 6, "magnetic_order": "ferromagnetic"}, "notes_on_the_results": {"notes": ["Relaxing moves the nearest atoms: 12 O by between 0.09 Å inwards and 0.22 Å outwards.", "The vacancy is set against the supercell relaxed without it, which lies 0.08 eV under the undistorted crystal. A learned potential (PET-OMat) finds the crystal itself ready to distort, as DFT does, so DFT started from the undistorted crystal. Other minima weren't looked for, and one may be lower.", "The remaining notes are on the crystal's structure and ground state.", "The crystal lies 6 meV per atom above another structure of this formula, one from the Materials Project in space group Pnma.", "The Ru ions lie on a symmetry axis and, by a rough count from the net moment, may have their d level partly filled, and no run started from a Jahn–Teller distortion that alternates from ion to ion. So r²SCAN could have missed a gap that needs such a distortion, or an order of the orbitals or charges.", "The ground state leaves out spin–orbit coupling, which is strong on Ru, and can change or remove the moments, and with them the order and any gap."]}, "run_times": {"this_property": ["The learned potential PET-OMat, relaxations of a supercell with a vacancy (59 atoms, 1 defect position): 50 s on 16 vCPUs (Intel Xeon).", "r²SCAN relaxation in a fixed cell, 2 runs (3×3×3 k-mesh, spin-polarised): 2.2 min (60 atoms, 5 steps) and 2.7 min (59 atoms, 6 steps) on 16 vCPUs (AMD EPYC).", "r²SCAN single point, 4 runs (spin-polarised): from 33 s (10 atoms, 1,296 k-points) to 12 min (60 atoms, 216 k-points) on 16 vCPUs (AMD EPYC), summing to 25 min.", "r²SCAN single point (10 atoms, 162 k-points, spin-polarised): 21 s on 4 vCPUs (AMD EPYC).", "Together these used 8.2 vCPU-hours.", "Its runs, timed or not, include those on the perfect crystal, but not any shared ones behind its element's energy."]}}